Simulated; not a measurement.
{"formula": "AuIn2", "space_group": "P2_1/m", "property": "electric field gradients and quadrupole couplings", "method": {"name": "r²SCAN", "program": "dft", "known_error": "These runs use's own PAW data, which differ from the ground state's."}, "notes": ["The gradients are for atoms at rest. Vzz is the tensor's principal value of largest size. A coupling is the size of eQVzz/h, for the isotope's tabulated quadrupole moment Q (Stone, IAEA, INDC(NDS)-0833, 2021). A site's number counts its element's sites in the structure's order.", "Spin–orbit coupling is left out, which can move the gradients at and beside Au and In. In our tests it moved some heavy elements' by next to nothing, and Bi's in Bi₂Se₃ by over half."], "caution": "Some of these results are doubtful; see the notes after them.", "structure": {"cell": {"a": 7.524, "b": 4.17, "c": 8.597, "beta": 90.58}, "sites": [["Au", "2e", 0.254, 0.25, 0.3656], ["Au", "2e", 0.7583, 0.25, 0.132], ["In", "2e", 0.3668, 0.25, 0.0629], ["In", "2e", 0.4577, 0.25, 0.6623], ["In", "2e", 0.8646, 0.25, 0.4382], ["In", "2e", 0.9571, 0.25, 0.8383]], "relaxed_in": "r²SCAN", "starting_structure": "a calculated one from the Materials Cloud three-dimensional crystals database, as copied in the data set Massive Atomic Diversity"}, "values": {"sites": {"Au1": {"Vzz_1e21_V_per_m2": -10.5, "asymmetry": 0.05, "Vzz_axis": "towards a neighbouring In", "isotope": "197Au", "quadrupole_coupling_size_MHz": 139, "highest_NQR_line_MHz": 69.5}, "Au2": {"Vzz_1e21_V_per_m2": -10.4, "asymmetry": 0.02, "Vzz_axis": "towards a neighbouring In", "isotope": "197Au", "quadrupole_coupling_size_MHz": 137, "highest_NQR_line_MHz": 68.7}, "In1": {"Vzz_1e21_V_per_m2": -6.57, "asymmetry": 0.63, "isotope": "115In", "quadrupole_coupling_size_MHz": 123, "highest_NQR_line_MHz": 19.8}, "In2": {"Vzz_1e21_V_per_m2": -3.46, "asymmetry": 0.54, "isotope": "115In", "quadrupole_coupling_size_MHz": 64.6, "highest_NQR_line_MHz": 10.5}, "In3": {"Vzz_1e21_V_per_m2": -6.95, "asymmetry": 0.63, "isotope": "115In", "quadrupole_coupling_size_MHz": 130, "highest_NQR_line_MHz": 20.9}, "In4": {"Vzz_1e21_V_per_m2": -2.9, "asymmetry": 0.71, "isotope": "115In", "quadrupole_coupling_size_MHz": 54.2, "highest_NQR_line_MHz": 8.65}}}, "ground_state": {"method": "r²SCAN", "program": "dft", "energy_above_hull_meV_per_atom": 114, "magnetic_order": "none"}, "notes_on_the_results": {"notes": ["At Au1, a coarser mesh of k-points changes the gradient by 6%.", "At Au2, a coarser mesh of k-points changes the gradient by 5%.", "By Löwdin's projections in the DFT code, Au1's d orbitals hold 9.62 electrons, and dxy + dx²−y² − (dxz + dyz)/2 − dz² is +0.04, with z along the axis of Vzz; Au2's d orbitals hold 9.62 electrons, and dxy + dx²−y² − (dxz + dyz)/2 − dz² is +0.03, with z along the axis of Vzz. These counts move charge from anions to cations, so they compare only between sites with like neighbours, and to about 0.03 electron. A positive imbalance makes Vzz more positive, but uneven p orbitals, which aren't counted, often outweigh it.", "The gradient at Au1 and Au2 is less sure than the known error says. Those of linear gold(I) were 11 to 38% too small, and those of square-planar gold(III) up to 1.9 mm/s off, most of all where the measured one is near zero.", "At In1, In2, In3 and In4, a coarser mesh of k-points may change the gradient by up to a quarter, or by 0.04 × 10²¹ V/m² where it is small.", "The remaining notes are on the crystal's structure and ground state.", "The crystal lies 114 meV per atom above another structure of this formula, a measured one (COD 9009001) in space group Fm-3m."]}, "run_times": {"this_property": ["r²SCAN single point with electric field gradients (12 atoms, 660 k-points): 16 s on 16 vCPUs (Intel Xeon).", "r²SCAN single point with electric field gradients on a coarser k-mesh as a check (12 atoms, 336 k-points): 33 s on 4 vCPUs (Intel Xeon).", "r²SCAN single point (12 atoms, 336 k-points): 47 s on 16 vCPUs (Intel Xeon).", "Together these used 19 vCPU-minutes."]}}